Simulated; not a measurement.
{"step": "Al(C2H5)Cl* → Al(C2H5)* + Cl*", "face": "D0₂₃-ZrAl₃(110)", "about": "Part of a network of reactions for the thermal atomic layer deposition of ZrAl3 on itself. The slab was cut from the crystal at rev-vdW-DF2's lattice (a = 4.007, c = 17.296 Å), and is 8.6 Å thick, with its lowest 57% of atoms held and Al outermost. In rev-vdW-DF2 it had the lowest surface energy of 26 endings of 5 low-index faces that aren't polar, each in its smallest cell, at chemical potentials midway between those of the film's equilibria with its two neighbouring solids. In rev-vdW-DF2's tests of this slab with Cl, CO and an adatom, a finer k-mesh than the energies' moved an energy of adsorption by up to 0.03 eV (1.9%), a wider cell (where the site was the same) by 0.01 eV (0.7%), and more held layers by 0.05 eV (3.6%), where the percentages are of those energies' mean size. The film is taken to be this form of the crystal, though it may grow in another, or be amorphous.", "method": "Plane-wave PAW DFT in our DFT code. rev-vdW-DF2 made the structures and vibrations, from starts that learned potentials proposed, and r²SCAN+rVV10, optB88-vdW and RPBE are single points on those structures. optB88-vdW is close kin to rev-vdW-DF2, so their agreement shows little, and RPBE has no dispersion, so it binds large fragments too weakly. A star marks what is adsorbed. Each fragment is alone in its cell on a clean face, where a film that grows is crowded and rough. Energies are electronic, with no zero-point energy unless they say so. The slab is Al66Zr18, with its lowest 48 atoms held, in a cell of 1.47 nm² by 27.5 Å, with a dipole correction. Its k-mesh is 2×2 shifted for structures and 3×3 shifted for energies, which are extrapolated from a Gaussian smearing of 0.2 eV. Each energy had a search for lower electronic states. rev-vdW-DF2's also tested for a magnet, and the other methods have spin only where it found one. Wavenumbers are with the slab held still, so by the reduced mass the stretch of a bond to one of its atoms is too low, by up to about half where that atom is much the lighter. Reactants and products are each at their lowest found, and apart, from runs that aren't among those timed here. Atoms count as bonded within 1.22 times the sum of their covalent radii plus 0.1 Å, and hollows of different stacking aren't told apart.", "search": "The learned potential PET-MAD began 18 scans and 40 guesses with the bonds half made, and refined the lowest, which it also tried at 24 other places. Another learned potential climbed from 32 copies of the lowest tops. DFT tried 4 of the lowest paths, and a lower one may exist. Moves between sites and conformers are taken to be faster than the step. One calculator jumped between all these structures, which is the likely cause of any warning on its trajectory's energy.", "known_errors": ["Against 15 barriers of small molecules on Ru, Rh, Ir and NiAl, derived from measurements (three are those of functionals that match molecular beams, one of them RPBE), the mean absolute error was 0.41 eV (46% of the mean size) in rev-vdW-DF2, 0.50 (55%) in r²SCAN+rVV10, 0.35 (39%) in optB88-vdW and 0.16 (18%) in RPBE. On average rev-vdW-DF2 put the 7 from the gas 0.56 eV (77%) too low, the 5 splittings on the surface 0.29 eV (31%) too low and the 3 recombinations 0.28 eV (22%) too high. In rev-vdW-DF2, 29 differences between them of over 0.2 eV (0.87 on average) were 58% off, and 86% had the right sign. So rev-vdW-DF2 missed our pass mark (0.2 eV and 25%, with differences under 50% off and 85% right in sign). RPBE met it. Trends between faces are barely tested. No measured case had a halogen, a precursor or a large ligand, or was on Mo or a silicide.", "In all 26 whole reactions that were checked against tabulated enthalpies (of metal halides, carbonyls and RuO₄), all four methods put the way from the gaseous precursor to the film too far uphill, by a mean 1.6 to 1.9 eV a molecule (47% to 57% of the mean size). Their spread doesn't show this error, and how it's shared among the steps is unknown.", "A random 162 steps were searched again on PET-MAD alone, about three times as hard and from another seed. In rev-vdW-DF2 its top was over 0.1 eV lower (about 14% of a typical barrier) in 24, and that much higher in 11. Only 10 of the lower ones were converged saddles that lead to the products, and those were at most 0.5 eV lower.", "As a test of the program alone, VASP made r²SCAN+rVV10 single points on the same structures for 1099 steps of smaller fragments without spin. Its barriers differed from our DFT code's by a mean 0.004 eV (0.6% of their mean size), and by at most 0.03."], "outcome": "The top is a saddle that was converged on DFT's forces, with a negative curvature along its mode. DFT relaxations from its two sides gave the structures before and after it. Those could stop at 0.05 eV/Å, so either may be a shelf and no true minimum.", "top_above_the_reactants_eV": {"rev-vdW-DF2": 0.12, "r²SCAN+rVV10": 0.16, "optB88-vdW": 0.13, "RPBE": 0.1, "range": "0.06 eV, 47% of their mean size (0.04 eV without RPBE)"}, "reaction_energy_eV": {"rev-vdW-DF2": -0.06, "r²SCAN+rVV10": -0.12, "optB88-vdW": -0.02, "RPBE": -0.13, "range": "0.11 eV, of values near zero (0.10 eV without RPBE)", "signs": "too near zero to tell"}, "rates": {"about": "By transition-state theory, at kT/h over the highest in free energy of the top and the two sides, with no tunnelling, diffusion or count of equivalent paths. Where two fragments meet, a constant is per site, and is to be multiplied by both coverages. The adsorbate's atoms vibrate harmonically on a rigid slab, with imaginary modes and those under 50 cm⁻¹ raised to that, which understates the entropy of what is loosely bound.", "°C": [200, 300, 400], "forward": {"rev-vdW-DF2_zero_point_change_to_the_top_eV": -0.01, "rev-vdW-DF2_prefactor_over_the_top_at_300_°C_per_s": "4.4e+12", "log10_rate_constant_per_s": {"rev-vdW-DF2": [11.4, 11.6, 11.8], "r²SCAN+rVV10": [11.0, 11.3, 11.5], "optB88-vdW": [11.3, 11.6, 11.7], "RPBE": [11.7, 11.8, 12.0], "range": [0.7, 0.5, 0.5], "range_without_RPBE": [0.4, 0.3, 0.3]}}, "backward": {"rev-vdW-DF2_zero_point_change_to_the_top_eV": -0.01, "rev-vdW-DF2_prefactor_over_the_top_at_300_°C_per_s": "5.5e+12", "log10_rate_constant_per_s": {"rev-vdW-DF2": [10.8, 11.2, 11.4], "r²SCAN+rVV10": [9.8, 10.4, 10.7], "optB88-vdW": [11.2, 11.5, 11.7], "RPBE": [10.4, 10.8, 11.1], "range": [1.4, 1.1, 1.0], "range_without_RPBE": [1.4, 1.1, 1.0]}}}, "in_rev-vdW-DF2": {"apart": {"Al(C2H5)Cl*": "Al to 4 Al and 1 Zr; Cl to 1 Al", "Al(C2H5)*": "Al to 5 Al", "Cl*": "Cl to 2 Al"}, "along_the_path": {"before": {"eV_against_the_top_on_the_structures_mesh": -0.12, "parting_Al1–Cl9_Å": 2.41, "bonded": "Al to 4 Al and 1 Zr; Cl to 1 Al"}, "top": {"eV_against_the_top_on_the_structures_mesh": 0.0, "parting_Al1–Cl9_Å": 3.21, "bonded": "Al to 4 Al and 1 Zr; Cl to 1 Al"}, "after": {"eV_against_the_top_on_the_structures_mesh": -0.13, "parting_Al1–Cl9_Å": 3.95, "bonded": "Al to 3 Al and 1 Zr; Cl to 2 Al"}}, "at_the_top": {"bonds_to_the_slab_Å": {"Al1–Zr(s)": [2.71], "Al1–Al(s)": [2.85, 2.9, 2.99, 3.12], "Cl9–Al(s)": [2.24]}, "own_bonds_Å": {"Al1–C2": 1.97, "C2–H3": 1.1, "C2–H4": 1.1, "C2–C5": 1.54, "C5–H6": 1.1, "C5–H7": 1.1, "C5–H8": 1.1}, "bader_charge_e": -0.81, "bader_charges_e": {"Al1": 0.71, "C2": -0.68, "H3": -0.01, "H4": 0.01, "C5": 0.03, "H6": -0.0, "H7": -0.01, "H8": -0.03, "Cl9": -0.83}, "work_function_eV": {"clean": 4.21, "with_it": 4.34}, "d_band_centre_of_the_bonded_atoms_when_clean_eV": 1.24, "largest_move_of_a_slab_atom_Å": 0.15, "wavenumbers_cm-1": "52i 37 47 58 71 110 136 177 224 260 275 587 600 900 929 974 1160 1209 1362 1389 1441 1454 2918 2920 2964 2978 2987", "structure_Å": "Al1 0.00 0.00 1.20; C2 -0.52 0.15 3.10; H3 -1.46 -0.42 3.24; H4 0.24 -0.37 3.71; C5 -0.70 1.60 3.57; H6 -1.00 1.65 4.63; H7 0.24 2.17 3.47; H8 -1.47 2.13 2.98; Cl9 3.03 0.25 2.21; Zr(s) 0.28 0.10 -1.49; Al(s) 2.75 -0.44 0.10; Al(s) 0.82 -2.47 0.04; Al(s) -2.37 0.66 -0.33; Al(s) -0.29 2.72 -0.31"}}, "run_times": ["a search for a fragment's poses with the learned potential PET-MAD (93 atoms): 873 s on 16 vCPUs (Intel Xeon).", "a search for a step's saddles with the learned potential PET-MAD (93 atoms): 714 s on 16 vCPUs (Intel Xeon).", "rev-vdW-DF2 search for a saddle and its ends in our DFT code, with the learned potential PET-MAD choosing the steps, 2 runs (93 atoms): 223 to 669 s each on 16 vCPUs (AMD EPYC, Intel Xeon).", "rev-vdW-DF2 relaxation of a slab in our DFT code (84 atoms): 34 s on 16 vCPUs (Intel Xeon).", "rev-vdW-DF2 single point on a slab in our DFT code, with a search for lower electronic states, 3 runs (84 to 93 atoms): 20 to 343 s each on 16 vCPUs (AMD EPYC, Intel Xeon).", "r²SCAN+rVV10 single point on a slab in our DFT code, with a search for lower electronic states, 2 runs (84 to 93 atoms): 112 to 367 s each on 16 vCPUs (AMD EPYC, Intel Xeon).", "optB88-vdW single point on a slab in our DFT code, with a search for lower electronic states, 2 runs (84 to 93 atoms): 71 to 101 s each on 16 vCPUs (AMD EPYC, Intel Xeon).", "RPBE single point on a slab in our DFT code, with a search for lower electronic states, 2 runs (84 to 93 atoms): 30 to 64 s each on 16 vCPUs (AMD EPYC).", "searches for saddles and their ends with a learned potential, and not DFT (93 atoms): 19 s on one shared H100.", "rev-vdW-DF2 force constants of an adsorbate by finite differences in our DFT code, 2 runs (93 atoms): 306 to 780 s each on 16 vCPUs (AMD EPYC)."]}